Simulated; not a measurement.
{"formula": "Ca2Sn3O8", "space_group": "C2/m", "property": "band gap under pressure", "method": {"name": "r²SCAN, from cells of slightly less and more volume with the shape and atoms relaxed, at 0 K", "program": "dft", "known_error": "In our tests of r²SCAN on nine mostly stiff crystals without moments, the gap's dE/d ln V was on average 1.0 eV from the measured one and its dE/dP 7 meV per GPa, though a soft crystal's error per GPa can be many times that."}, "notes": ["The slopes leave out spin–orbit coupling, which can change them.", "The remaining notes are on the crystal's structure and ground state.", "The gap in r²SCAN is typically 20 to 30% too narrow, by our tests."], "structure": {"cell": {"a": 11.362, "b": 6.349, "c": 5.335, "beta": 110.6}, "sites": [["Ca", "4i", 0.2803, 0, 0.8453], ["Sn", "2a", 0, 0, 0], ["Sn", "4h", 0, 0.2619, 0.5], ["O", "4i", 0.1013, 0, 0.4136], ["O", "4i", 0.392, 0, 0.5585], ["O", "8j", 0.1089, 0.2206, 0.8972]], "relaxed_in": "r²SCAN", "starting_structure": "a calculated one from the Materials Project"}, "values": {"gap_slope_with_pressure_meV_per_GPa": 46.8, "gap_slope_with_log_volume_eV": -5.58, "least_direct_gap_slope_with_log_volume_eV": -6.04, "hydrostatic_bulk_modulus_GPa": 119}, "ground_state": {"method": "r²SCAN", "program": "dft", "energy_above_hull_meV_per_atom": 17, "band_gap_eV": 3.28, "band_gap_with_spin_orbit_eV": 3.28, "magnetic_order": "none"}, "notes_on_the_results": {"notes": ["With 2% less and more volume (steps of 0.02 in ln V), and the shape and atoms relaxed, the pressure changes by +2.50 and −2.27 GPa, which is a bulk modulus of 119 GPa. Each 1% of volume changes a by 0.43%, b by 0.26% and c by 0.26%, and the angles too.", "The r²SCAN gap changes by +112 meV when squeezed and by −111 meV when stretched, so dE/d ln V is −5.58 eV and dE/dP is 46.8 meV per GPa.", "The least direct gap changes by +122 meV when squeezed and by −120 meV when stretched, so its dE/d ln V is −6.04 eV and its dE/dP is 50.7 meV per GPa."]}, "run_times": {"this_property": ["r²SCAN relaxation in a fixed cell, 7 runs (13 atoms, 216 k-points): from 7 s (2 steps) to 13 s (5 steps) on 16 vCPUs (AMD EPYC), summing to 76 s.", "r²SCAN single point with band energies, 3 runs (13 atoms, 60 k-points, bands at 66 k-points): 10 to 11 s each on 4 vCPUs (AMD EPYC), summing to 32 s.", "Together these used 22 vCPU-minutes."]}}